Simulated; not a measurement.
{"formula": "LiPuOTe", "space_group": "P4/nmm", "property": "refractive index and optical absorption", "method": {"name": "r²SCAN by independent particles, moved to HSE06's gap, without excitons, local fields, phonons or spin–orbit coupling", "program": "dft"}, "notes": ["The remaining notes are on the crystal's structure and ground state.", "A partly filled 5f shell has several states in r²SCAN, and a calculation can end in one that is up to 0.1 eV per atom above the lowest, with another gap and another ranking of the magnetic orders.", "r²SCAN puts the filled 5f levels of plutonium too high and the empty ones too low, so the real gap may be much wider than r²SCAN's.", "r²SCAN can choose the wrong magnetic order, or give one to a crystal that really has none."], "caution": "Some of these results are doubtful; see the notes after them.", "values": {"refractive_index_at_589_nm": null, "onset_of_direct_absorption_at_1_per_μm_eV": null}, "structure": {"origin_choice": 2, "cell": {"a": 4.123, "c": 9.617}, "sites": [["Li", "2a", 0.75, 0.25, 0], ["Pu", "2c", 0.25, 0.25, 0.3808], ["O", "2b", 0.75, 0.25, 0.5], ["Te", "2c", 0.25, 0.25, 0.8133]], "relaxed_in": "r²SCAN", "starting_structure": "a calculated one from the Alexandria database"}, "ground_state": {"method": "r²SCAN", "program": "dft", "energy_above_hull_meV_per_atom": 26, "magnetic_order": "ferromagnetic", "kind_of_order_is_decided_in_this_method": false}, "notes_on_the_results": {"notes": ["The unshifted direct gap is under 0.15 eV. The dipoles grow as one over that gap, and a shift doesn't shrink them, so the absorption near the edge can be far too high. So none of the figures in these notes is given as a value.", "Optical spectrum by independent particles, in the DFT code with r²SCAN, without excitons, local fields, phonons or spin–orbit coupling. Every transition is moved up by 2.18 eV, which makes the least direct gap 2.33 eV, as in HSE06. That is also its band gap, to within 0.02 eV. The calculated cell, of 32 atoms, is nearly 4 copies of a smaller one, whose bands it folds together, so the least direct gap here may be an indirect gap of that smaller cell.", "The transition across r²SCAN's least direct gap is forbidden or nearly so: its Kane energy 2|p|²/m is under 0.01 eV. The first one at that point whose mean Kane energy is 1 eV or more lies 2.20 eV higher. But absorption is strong just above that gap, from transitions at other k-points, so this one doesn't describe the edge, which is given no Kane energy.", "Averaged over polarisations, absorption reaches 1 per μm (10⁴ cm⁻¹) at 2.33 eV, which is 0.01 eV above the band gap of 2.32 eV, and 10 per μm at 2.36 eV. At 589 nm (2.10 eV) there is none.", "The polarisations' onsets lie close together: their spread, from where one reaches 1 per μm to where all do, is 0.03 eV.", "Up to 9 eV, the mean ε₂, smoothed by 0.1 eV, has peaks of 4.9 at 2.9 eV, 2.3 at 3.8 eV and 9.3 at 6.8 eV.", "With the ions held, the mean permittivity is 6.17 in the static limit, for a long-wave index of 2.48 and a birefringence of 0.072. At 589 nm the mean refractive index is 2.81 (2.84 across c and 2.76 along c), with a birefringence of 0.114. The mean index rises by 0.0455 from 656 to 486 nm, for an Abbe number of 39.9, which doesn't count, since the crystal absorbs at or near those wavelengths.", "Sunlight (AM1.5G) offers 8.7 mA/cm² above the band gap of 2.32 eV, of which a film 500 nm thick on a mirror, with no reflection at its front, absorbs 8.5. With only the radiative loss of a perfect absorber with that gap, the film's efficiency would be 15.8%.", "The shift exceeds the gap that it corrects, so the strength of the absorption near the edge is uncertain. In a magnet one shift for all transitions is crude, and those within an ion's own shell, which colour many such crystals, are missing. Its magnetic order, with its orbitals, has less symmetry than the given structure, and so adds to any difference between polarisations. Domains, or warmth, would average that part out. With Pu, spin–orbit coupling could lower the edge by anything from almost nothing to about 1.2 eV, and no value from this spectrum is corrected for that. If p, d or f levels of Pu and Te form a band edge, spin–orbit coupling mixes them, which can brighten a weak or forbidden transition, though not one that parity forbids. r²SCAN misplaces the f levels of Pu, so the transitions from or to them are unreliable.", "The order of its spins splits polarisations that the given structure makes alike, so the spread of the onsets is unsure, and the birefringence may owe something to that order.", "The remaining notes are on the crystal's structure and ground state.", "The ground state's moments on plutonium are the spins alone, without the orbital moments that spin–orbit coupling brings. The real moments on plutonium, and their order, may be quite different, or they may vanish.", "The magnetic order is undecided, since an order that lay near or below parallel spins in rougher runs has no final run on this structure.", "The ground state's band edges weren't searched for again with spin–orbit coupling, so its gap with that may be too wide."], "on_the_method": {"known_error": "Our tests don't cover a spectrum that fails its checks."}}, "run_times": {"this_property": ["HSE06 single point with band energies, 2 runs (32 atoms, 18 k-points, bands at 9 k-points, spin-polarised): 36 to 47 min each on 32 vCPUs (Intel Xeon).", "PBEsol+U single point, 2 runs (32 atoms, 4 k-points, spin-polarised): 76 s to 9.4 min each on 4 vCPUs (Intel Xeon).", "PBEsol+U search for the lowest filling of the orbitals (32 atoms, 4 k-points, spin-polarised, light settings): 22 min on 4 vCPUs (Intel Xeon).", "r²SCAN single point with independent-particle optics, 2 runs (32 atoms, 60 k-points, spin-polarised): 5.6 min (1 k-point for the optics, 135 empty bands) and 63 min (221 empty bands, k·p interpolation between the k-points) on 16 vCPUs (Intel Xeon).", "Together these used 65 vCPU-hours."]}}